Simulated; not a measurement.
{"formula": "TaNbMn4", "space_group": "P-3m1", "property": "relaxed structure and formation energy", "method": {"name": "r²SCAN", "program": "dft", "known_error": "On magnetic metals in our tests, it missed measured formation enthalpies by 0.08 eV per atom and volumes by 2% on average. Its competing phases and elements may have used any of our builds. Put on one zero, their energies agreed within 0.13 meV per atom in nine of ten, but about one magnetic run in fifty ended in another state."}, "notes": ["A learned potential took the relaxation's first steps, and DFT finished it. No distortion of lower symmetry was looked for, except any that an order of spins or orbitals brings, so the crystal may be unstable against one.", "In our tests the cohesive energies of 22 transition metals missed by 0.4 eV per atom on average, and a compound carries its elements' errors in proportion.", "The states at the Fermi level are averaged over about 0.1 eV.", "A label such as Mn1 counts that element's sites, in the structure's order.", "The formation energy is relative to bcc Ta, bcc Nb and antiferromagnetic δ-Mn (lower in r²SCAN than its usual form).", "Our list of phases has no other structure of this formula, so none was compared.", "A non-collinear magnetic order, of which none was calculated, may be lower.", "r²SCAN can give a metal moments that are too large, or that the real one lacks, and can choose the wrong order."], "caution": "Some of these results are doubtful; see the notes after them.", "structure": {"cell": {"a": 5.001, "c": 8.015}, "sites": [["Ta", "2d", "1/3", "2/3", 0.0684], ["Nb", "2d", "1/3", "2/3", 0.4311], ["Mn", "1a", 0, 0, 0], ["Mn", "1b", 0, 0, 0.5], ["Mn", "6i", 0.1718, 0.8282, 0.7516]], "relaxed_in": "r²SCAN", "before_relaxation": {"source": "a guess, made by putting other elements into another crystal's structure, and relaxing or resizing it with learned potentials", "space_group": "P-3m1", "cell": {"a": 4.909, "c": 7.876}, "sites": [["Ta", "2d", "1/3", "2/3", 0.0623], ["Nb", "2d", "1/3", "2/3", 0.4351], ["Mn", "1a", 0, 0, 0], ["Mn", "1b", 0, 0, 0.5], ["Mn", "6i", 0.1675, 0.8325, 0.7531]]}}, "values": {"formation_energy_eV_per_atom": -0.074, "energy_above_hull_meV_per_atom": 1, "cohesive_energy_eV_per_atom": 4.63, "band_gap_eV": 0.0, "states_at_fermi_level_per_eV_per_atom": 0.75, "unenhanced_sommerfeld_coefficient_mJ_per_K2_per_mol_of_atoms": 1.77, "density_g_per_cm3": 9.44, "volume_Å3_per_atom": 14.46, "magnetic_order": "antiferromagnetic", "kind_of_order_is_decided_in_this_method": true, "net_moment_μB_per_formula_unit": 0.0, "formation_energy_with_spin_orbit_eV_per_atom": -0.078, "band_gap_with_spin_orbit_eV": 0.0, "states_at_fermi_level_with_spin_orbit_per_eV_per_atom": 0.76, "dimensions_of_bonding": 3, "is_polar": false, "nearest_neighbours_Å": {"Mn–Mn": 2.42, "Ta–Mn": 2.89, "Nb–Mn": 2.9}, "neighbours": {"Ta": "12 Mn (6 at 2.89, 3 at 2.90 and 3 at 2.94 Å), 1 Nb at 2.91 Å and 3 Ta at 3.09 Å", "Nb": "12 Mn (6 at 2.90, 3 at 2.93 and 3 at 2.94 Å), 1 Ta at 2.91 Å and 3 Nb at 3.09 Å", "Mn1": "6 Mn at 2.49 Å and 6 Ta at 2.94 Å [icosahedron]", "Mn2": "6 Mn at 2.51 Å and 6 Nb at 2.94 Å [icosahedron]", "Mn3": "6 Mn at 2.42 to 2.58 Å, 3 Ta (2 at 2.89 and 1 at 2.90 Å) and 3 Nb (2 at 2.90 and 1 at 2.93 Å) [icosahedron]"}, "lowest_mixture_of_other_formulas": [{"formula": "NbMn2", "space_group": "P6_3/mmc", "share_of_atoms": 0.5, "formation_energy_eV_per_atom": -0.055, "structure_is_from": "the Materials Project"}, {"formula": "TaMn2", "space_group": "P6_3/mmc", "share_of_atoms": 0.5, "formation_energy_eV_per_atom": -0.095, "structure_is_from": "the Materials Project"}], "energy_above_that_mixture_meV_per_atom": 1}, "notes_on_the_results": {"notes": ["The values with spin–orbit coupling rest on a further run, with no atom moved and the spins started along c. All the others leave it out. The coupling's change in the states at the Fermi level is only rough, above all near a band's edge, since its tetrahedra aren't corrected for the bands' curvature.", "The hull is built from a list of measured and predicted phases of these elements, in the same method. Most of those were relaxed by a learned potential and then loosely by DFT, which in a few left the potential's cell as it was. Where a further search of such a phase's structure and magnetic order ended lower and lowers the hull, that result counts.", "The relaxed crystal is itself among the listed phases, one built by analogy with a form of TaWFe₄.", "In its magnetic order, a distortion strains the crystal by up to 1.2% and shifts atoms by up to 0.08 Å, which is averaged out in the structure that is given."]}, "run_times": {"relaxation_and_ground_state": ["The learned potential PET-OMat, first guess at the structure, which DFT may not use (12 atoms): 10 s on 4 vCPUs (Intel Xeon).", "r²SCAN single point, 2 runs (12 atoms, spin-polarised): 33 s (75 k-points) and 66 s (288 k-points, light settings) on 4 vCPUs (AMD EPYC).", "r²SCAN relaxation, with its SCF unconverged (12 atoms, 288 k-points, spin-polarised, 3 steps): 2.7 min on 16 vCPUs (AMD EPYC).", "r²SCAN relaxation (12 atoms, 288 k-points, spin-polarised, 12 steps): 16 min on 16 vCPUs (AMD EPYC).", "r²SCAN single point, 11 runs (12 atoms, light settings): from 12 s (320 k-points) to 46 s (320 k-points, spin-polarised) on 4 vCPUs (AMD EPYC), summing to 4.8 min.", "r²SCAN single point, 27 runs (spin-polarised): from 15 s (12 atoms, 320 k-points, light settings) to 64 s (24 atoms, 160 k-points, light settings) on 16 vCPUs (AMD EPYC), summing to 12 min.", "r²SCAN relaxation, 3 runs (spin-polarised): from 38 s (12 atoms, 288 k-points, 7 steps) to 44 s (12 atoms, 288 k-points, 8 steps) on 16 vCPUs (AMD EPYC), summing to 2.1 min.", "r²SCAN single point with band energies (24 atoms, 240 k-points, bands at 192 k-points, spin-polarised): 92 s on 16 vCPUs (AMD EPYC).", "r²SCAN single point with density of states (24 atoms, 54 k-points, 432-point k-mesh for the density of states, spin-polarised): 52 s on 16 vCPUs (AMD EPYC).", "r²SCAN+SOC single point with density of states (24 atoms, 54 k-points, 432-point k-mesh for the density of states): 2.9 min on 16 vCPUs (AMD EPYC).", "Together these used 11 vCPU-hours."]}}